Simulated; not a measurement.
{"formula": "Zn2TaN3", "space_group": "Cmc2_1", "property": "point defect", "of": {"defect": "W on Ta's site"}, "method": {"name": "r²SCAN supercell at one k-point, searched from several starting structures in PBEsol, relaxed in VASP, given its energies by single points in our DFT code, corrected for its size, and set against HSE06's band edges", "program": "VASP 6.6.1 for the supercells' structures, with our DFT code for their energies, our DFT code for the band edges and the permittivity, and pydefect 0.10.1 for the correction", "known_error": "Twenty donors' levels were 0.15 eV from measured ones on average, but the seven deeper than 0.1 eV were 0.4 off and the worst 1.4; formation energies were 0.5 eV off for Schottky and Frenkel pairs, nearly all in halides, and a like calculation of neutral oxygen vacancies was 0.8 eV off. All those tests but the oxygen vacancies' had VASP's energies for the supercells, and not our DFT code's. The cells weren't relaxed again in our DFT code, which would usually change the energies only slightly. A capture's relaxation and emission peak are more sensitive to that."}, "notes": ["Charges from +1 to −1 were calculated, in a supercell of 72 atoms whose images lie 9.8 Å apart. There, at one mean-value k-point, away from Γ, VASP relaxed nine defect structures with PBEsol, and then, with r²SCAN, the best at each charge that the defect held. A relaxation stops, often at its first step in the second functional, once it is predicted to gain under 4 meV more in the first or 8 meV in the second, and that gain is counted. One that runs out of steps may have up to 50 meV left. The size correction (after Kumagai and Oba) uses a static permittivity of 11.3 to 12.6 by axis.", "Where W has a partly filled d or f shell, its levels are less sure, since r²SCAN misplaces such a shell.", "The remaining notes are on the crystal's structure and ground state.", "The gap in r²SCAN is typically 20 to 30% too narrow, by our tests."], "caution": "Some of these results are doubtful; see the notes after them.", "structure": {"cell": {"a": 9.798, "b": 5.733, "c": 5.376}, "sites": [["Zn", "8b", 0.1721, 0.1616, 0], ["Ta", "4a", 0, 0.3298, 0.4902], ["N", "4a", 0, 0.3462, 0.8588], ["N", "8b", 0.1596, 0.1699, 0.3776]], "relaxed_in": "r²SCAN", "starting_structure": "a calculated one from the Materials Project"}, "values": {"host_band_gap_eV": 3.5, "stable_charges": [1, 0, -1], "transition_levels": [{"charges": "+1/0", "above_valence_band_eV": 2.77, "below_conduction_band_eV": 0.73, "kind": "electron localised at the defect"}, {"charges": "0/-1", "above_valence_band_eV": null, "below_conduction_band_eV": null}], "formation_energy_with_fermi_level_at_valence_band_top_eV": {"+1": -1.48, "0": 1.29, "-1": 4.47}, "formation_energy_with_fermi_level_in_mid_gap_eV": 0.27, "growth_for_these_energies": {"chemical_potentials_from_elements_at_0_K_eV": {"W": -1.15, "Ta": -2.47}, "in_equilibrium_with": ["elemental Zn", "solid Ta₃N₅ from the Materials Project", "solid Zn₃WN₄ from the Materials Project"]}, "unpaired_electrons": {"+1": 0, "0": 1, "-1": 0}, "capture_of_a_carrier": {"charge_before": 0, "captures": "hole", "zero_phonon_line_eV": 2.77, "relaxation_energy_eV": 0.55, "mean_phonon_energy_meV": 76, "huang_rhys_factor": 7.3, "classical_barrier_to_nonradiative_capture_eV": 2.21, "emission_peak_if_radiative_eV": 2.21, "emission_width_at_300_K_eV": 0.51}}, "ground_state": {"method": "r²SCAN", "program": "our DFT code", "energy_above_hull_meV_per_atom": 0, "magnetic_order": "none"}, "notes_on_the_results": {"notes": ["Aligned by the mean electrostatic potential, HSE06's valence-band top lies 0.60 eV below r²SCAN's, and its conduction-band bottom 0.25 eV above r²SCAN's, whose gap is 2.65 eV with the supercell's settings. These values leave out spin–orbit coupling, which narrows the ground state's gap by 0.04 eV. Unless it is said below, a deep level stays put while those edges move, so its depth changes by that edge's shift.", "The formation energies and levels are from single points in our DFT code with r²SCAN, at the same k-point, on the structures that VASP relaxed: the perfect cell's and the defect's at charges of +1, 0 and −1, and also as the trapped electron distorts it. The elements' energies are our DFT code's too, as the chemical potentials are. The structures, the spins, the orbitals that decide which states count and the relaxation that follows a capture are VASP's. So are r²SCAN's own gap and band edges above.", "At the level (+1/0) the electron is localised on a single W (one with 4 N neighbours). Its energy is taken from the orbital that it fills, in the distorted cell with that orbital empty, since r²SCAN would spread it out, and moves with the conduction-band bottom from r²SCAN to HSE06. The level (0/−1) isn't settled, since if the localised electron comes out too deep, it comes out too near the conduction band. The crossing (+1/−1) doesn't depend on that, and lies 2.97 eV above the valence-band top.", "At a charge of +1, it has 4 N at 1.85 to 1.92 Å, where Ta had 4 N at 1.91 to 1.99 Å. At a charge of −1, it has 4 N at 1.86 to 2.11 Å, where Ta had 4 N at 1.91 to 1.99 Å, and lies 0.3 Å off the site. At a charge of 0 the defect has the localised electron. 55% of its orbital is on one W, with 7% on one Ta nearby. The W's 4 bonds to N, of 1.85 to 1.92 Å, lengthen by between 0.01 and 0.08 Å.", "By these energies the crystal can't form from N₂ at 1000 K and 1 bar (−1.03 eV for N), so the growth that needs the least of that gas is taken, whether or not it is the best.", "At a charge of 0 the defect can capture a hole from the valence-band top, which frees 2.77 eV. The atoms then move, by 1.9 amu^½ Å in mass-weighted distance, and give 0.55 eV to phonons, so the emission peaks at 2.21 eV. Of that relaxation, 0.15 eV is the correction for the cell's size, mostly for the ions' polarisation beyond it. The motion and its forces are only those within the cell. By the forces that set off that motion, the phonons' mean energy is 76 meV, and so the Huang–Rhys factor is 7.3. That makes the band 0.48 eV wide at half its height in the cold, and 0.51 eV at 300 K. The two states' parabolas cross 2.2 eV up, which is the classical barrier to capture without light. Any error in HSE06's gap passes into these energies. Stiff modes rule the phonons' mean energy, so the Huang–Rhys factor is a lower bound. In our tests in GaN, this method's emission peaks were 0.15 to 0.9 eV too low.", "These numbers aren't settled, and are only for information. Counted from the valence-band top, the runs put the level (0/−1) at 3.18 eV.", "With the Fermi level less than 1.48 eV above the valence-band top its energy is below zero, so it would form until it had pushed the Fermi level back.", "The charge 0 is stable by only 0.21 eV, which is within this method's error, so it may not be stable at all. Only the nearest neighbours are listed, so longer bonds may be left out. HSE06 often makes so wide a gap too narrow, by a few tenths of an eV or, in the widest, by over 2 eV, so levels may lie further from one edge or both than is given, and one just inside the true gap may be missed. The edges' error also passes into the formation energies of charged states, and of those with a shallow or localised carrier."]}, "run_times": {"this_property": ["Our DFT code, r²SCAN single point, 6 runs: from 10 s (12 atoms, 72 k-points) to 48 s (72 atoms, 1 k-point) on 4 vCPUs, summing to 2.1 min.", "Our DFT code, HSE06 single point with band energies (12 atoms, 64 k-points, bands at 2 k-points): 38 s on 16 vCPUs (AMD EPYC).", "Our DFT code, r²SCAN single point with band energies, 2 runs (12 atoms, 126 k-points): 13 s (bands at 4 k-points) and 18 s (bands at 16 k-points) on 4 vCPUs.", "Our DFT code, r²SCAN DFPT Γ-point phonons, permittivity and Born charges with their ground state (12 atoms, 90 k-points, further k-points of its own for the field's response): 39 s on 16 vCPUs (Intel Xeon).", "pydefect, finite-size charge corrections, 15 runs: 2 to 4 s each on 4 vCPUs (AMD EPYC), summing to 44 s.", "Its runs, timed or not, include those on the perfect crystal, and any on an element, but not those behind its hull of competing phases."]}}